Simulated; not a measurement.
{"subject": "A step of wet etching: the Si–O bond of Si(CH=CH₂)(OH)₂–OSiH₃, attacked in water by HF, with 3 further water molecules", "context": "The cluster is a free molecule that stands for one site of a low-k film or a silane's monolayer, with no lattice to hold it. The etchant is met in dilute HF. Clusters and etchants are crossed systematically, so this needn't be a workable etch, and one step's rate isn't a film's etch rate.", "cluster_smiles": "C=C[Si:1](O)(O)[O:2][SiH3]", "etchant_smiles": "[FH:3]", "numbered_atoms": "1 is the centre, 2 leaves it, and 3 or an atom like it attacks. Protons on N, O, S and halogens are free to move, so the names are of the starting forms.", "total_charge": 0, "method": {"search": "A learned potential (OrbMol-v2), with a correction for the solvent that we fitted to DFT, searched at random for the complexes, intermediates and saddles, with protons passing directly or by way of the other molecules. It kept only paths on which the named etchant breaks the named bond, though a water may bind the centre too, and which leave the cluster's other bonds whole. So an attack by another of the molecules, on another bond or on a capping group may be faster. Most of that search ran on a quicker network that we taught to copy the potential, which then refined the lowest. All structures are closed shells, so no path by way of radicals, or of the solid's own electrons and holes, was searched.", "structures_and_vibrations": "B3LYP-D4 in PySCF, in a C-PCM continuum of water with SMD's radii (but at least 2 Å for metals), then converged the lowest candidates, followed each saddle downhill to both its ends by relaxations in short steps, and gave the vibrations, by differences of its forces. Its basis is def2-SVP on H to F, and def2-TZVP on heavier atoms without the main groups' f functions, with diffuse functions on N, chalcogens and halogens. Every structure, vibration and energy here is from DFT or beyond. ", "energies": "Final energies are single points by PySCF, in the def2-TZVPD basis with density fitting, in SMD's continuum of water at 25 °C, with SMD18's radii for Br and I and at least 2 Å for each metal. Elements past Kr have def2's scalar-relativistic core potentials, and there is no other relativity, no spin–orbit coupling and no counterpoise correction. The second continuum is C-PCM, with 1.2 times the van der Waals radii (1.32 Å for H, and at least 2.4 Å for metals) and no surface tensions. The values in a vacuum are on the same structures. There most ions with two or more negative charges don't bind their last electrons, which only the basis holds in. CCSD(T) is a composite estimate of its basis limit in a vacuum, with ωB97M-V's solvation energy added: Hartree–Fock in quadruple zeta, MP2's correlation extrapolated from triple and quadruple zeta (both by PySCF), and Psi4's DLPNO-CCSD(T) less its local MP2 in triple zeta, with its normal cut-offs, but for a tight one on pairs and looser ones on triples. The bases are jun-cc-pV(n+d)Z for H, B to F and Al to Cl, cc-pwCVnZ for the d block, and aug-cc-pwCVnZ less its highest diffuse shell for the heavier p block, with core potentials from Cu on. The d block's outer cores and the heavier p block's d shells are correlated, and other cores are frozen. On 14 small reactions of ours, the local approximation was 0.014 eV (0.6% of their mean size) from canonical CCSD(T) on average, and at most 0.04 eV (3%), and bound every complex a little too weakly.", "charges_and_bond_orders": "Charges, Wiberg's bond orders (both in intrinsic atomic orbitals) and frontier levels are ωB97M-V's in SMD. Atoms are numbered by their lines in that point's own structure, and angles are in degrees.", "free_energies": "A free energy adds to each method's energy the zero-point and thermal terms of a rigid rotor and harmonic oscillator, with Grimme's free-rotor entropy for soft modes, at 1 mol/L. Each state is the lowest arrangement that was found for it, with no symmetry number or entropy of conformers, so values are for one bond. Changes of conformer and of hydrogen bonds, the moves of protons away from an intermediate's centre or within the reactants' and products' complexes, and a metal's uptake of water are all taken to be fast.", "barriers_and_rates": "The barrier is the largest rise in free energy along the path, from the separate reactants, their complex, or any intermediate that is reached before that rise's top. B3LYP-D4, with estimated thermal terms, judges which minima off the path are so reached. But where such a minimum seemed deep enough to raise the barrier, and its way in lay within about 30 kJ/mol of that top, ωB97M-V at 25 °C settles it for all methods. Every method's barrier is along the path that is lowest by ωB97M-V, which needn't be its own lowest. Rates are Eyring's, with no tunnelling or recrossing. The continuum is that of pure water at 25 °C at every temperature, which is a rough stand-in for a hot or concentrated bath, and its own entropy is counted in the energy. Bringing molecules together costs a gas's entropy here, so a barrier from the separate reactants probably grows too fast with temperature, by roughly 15 kJ/mol in 100 K, and these rates give no reliable activation energy."}, "known_errors": "These calculations missed their check against measurements, in every method. On 31 measured rates of molecules in water, ωB97M-V's barriers are 13 kJ/mol (17%) off on average, which is over a hundredfold in rate. It orders 49 of 53 clearly different pairs of molecules' rates rightly, but its differences are about as far off as the measured ones are large. Against 19 etch rates of Si, Ge and their compounds, each taken as one site's barrier, it's 27 kJ/mol (30%) off, and orders only 16 of 21 clear pairs rightly, so it doesn't predict selectivities. Its 22 activation energies are 30 kJ/mol (51%) too low on average. No molecule tested an oxidation, fluoride's attack on Si, or any bond of Si or Ge but Si–O, and nothing tested HfO₂, ZrO₂, a low-k film or any III–V compound but AlN. For Si–O bonds, ωB97M-V's barriers are 13 kJ/mol (19%) too high on average for four methylsiloxanes with H₃O⁺ and OH⁻, but 30 (30%) too low against six etch rates of silica. In our own tests, three new searches in place of the one, with an earlier and less thorough way of following them up, moved 102 barriers by 4 kJ/mol (6%) on average, 13 of them by over 10, and by at most 26. Converging and vibrating the structures again in a triple-zeta basis on every atom moved 21 smaller cases' barriers by 1.2 kJ/mol (1.4%) on average, and by at most 4. The forces leave out the grid's response. Adding it, on a finer grid, moved 34 structures' free energies by 0.3 kJ/mol on average (0.4% of a typical barrier), and by at most 3.", "separate_reactants": {"about": "The zero of every level is the cluster alone at 1 mol/L, and the etchant together with its waters at 1 mol/L, each in the continuum.", "cluster": {"centre": "Si3", "centre's_charge": 1.85, "centre's_neighbours": [{"atoms": "Si3–O6", "group": "O(Si), which leaves", "length_ang": 1.632, "bond_order": 0.72, "charge": -1.02, "hydrogen_bonds_accepted": 0}, {"atoms": "Si3–C2", "group": "CH(C)", "length_ang": 1.841, "bond_order": 0.78, "charge": -0.62, "angle_from_the_leaving_atom": 110}, {"atoms": "Si3–O4", "group": "OH", "length_ang": 1.647, "bond_order": 0.74, "charge": -0.91, "hydrogen_bonds_accepted": 0, "angle_from_the_leaving_atom": 108}, {"atoms": "Si3–O5", "group": "OH", "length_ang": 1.642, "bond_order": 0.76, "charge": -0.91, "hydrogen_bonds_accepted": 0, "angle_from_the_leaving_atom": 112}], "highest_filled_eV": -10.318, "lowest_empty_eV": 0.797}, "etchant_with_its_waters": {"molecules": "HF + 3 H₂O", "highest_filled_eV": -11.694}}, "mechanism": "associative: the centre takes a new group, and the bond breaks afterwards", "lowest_path_found": [{"point": "the reactants' complex", "molecules": "Si₂C₂H₈O₃ + HF + 3 H₂O", "free_energy_at_25_C_kJ_per_mol": {"ωB97M-V": 19.8, "PBE0-D3(BJ)": 14.5, "r²SCAN-D4": 10.9, "LC-ωPBE-D3(BJ)": 19.5, "ωB97M-V in C-PCM": 23.0}, "energy_without_thermal_terms_by_ωB97M-V_kJ_per_mol": -36.7, "centre": "Si3", "centre's_charge": 1.82, "centre's_neighbours": [{"atoms": "Si3–O6", "group": "O(Si), which leaves", "length_ang": 1.631, "bond_order": 0.72, "charge": -1.02, "hydrogen_bonds_accepted": 0}, {"atoms": "Si3–C2", "group": "CH(C)", "length_ang": 1.842, "bond_order": 0.78, "charge": -0.61, "angle_from_the_leaving_atom": 109}, {"atoms": "Si3–O4", "group": "OH", "length_ang": 1.651, "bond_order": 0.73, "charge": -0.91, "hydrogen_bonds_accepted": 1, "angle_from_the_leaving_atom": 106}, {"atoms": "Si3–O5", "group": "OH", "length_ang": 1.641, "bond_order": 0.78, "charge": -0.92, "hydrogen_bonds_accepted": 0, "angle_from_the_leaving_atom": 112}]}, {"point": "saddle 1", "what": "Between the two ends of its descents, Si3–F8 forms, H20 moves from F8 to O9 and H22 moves from O9 to O11.", "unstable_mode_per_cm": "457i", "that_mode_mostly_changes": ["O11–H22", "O9–H22"], "free_energy_at_25_C_kJ_per_mol": {"ωB97M-V": 53.4, "PBE0-D3(BJ)": 53.3, "r²SCAN-D4": 43.2, "LC-ωPBE-D3(BJ)": 54.4, "ωB97M-V in C-PCM": 67.5}, "energy_without_thermal_terms_by_ωB97M-V_kJ_per_mol": -6.5, "centre": "Si3", "centre's_charge": 1.79, "centre's_neighbours": [{"atoms": "Si3–O6", "group": "O(Si), which leaves", "length_ang": 1.707, "bond_order": 0.59, "charge": -1.04, "hydrogen_bonds_accepted": 0}, {"atoms": "Si3–C2", "group": "CH(C)", "length_ang": 1.872, "bond_order": 0.75, "charge": -0.59, "angle_from_the_leaving_atom": 98}, {"atoms": "Si3–O4", "group": "OH", "length_ang": 1.697, "bond_order": 0.66, "charge": -0.87, "hydrogen_bonds_accepted": 1, "angle_from_the_leaving_atom": 93}, {"atoms": "Si3–O5", "group": "OH", "length_ang": 1.674, "bond_order": 0.72, "charge": -0.91, "hydrogen_bonds_accepted": 0, "angle_from_the_leaving_atom": 94}, {"atoms": "Si3–F8", "group": "F", "length_ang": 1.951, "bond_order": 0.32, "charge": -0.64, "hydrogen_bonds_accepted": 1, "angle_from_the_leaving_atom": 176}], "other_changing_bonds": [{"atoms": "F8–H20", "length_ang": 1.495, "bond_order": 0.16}, {"atoms": "O9–H22", "length_ang": 1.187, "bond_order": 0.44}, {"atoms": "O11–H22", "length_ang": 1.232, "bond_order": 0.4}]}, {"point": "intermediate 1", "what": "an adduct", "molecules": "Si₂C₂H₈O₃F⁻ + H₃O⁺ + 2 H₂O", "free_energy_at_25_C_kJ_per_mol": {"ωB97M-V": 47.5, "PBE0-D3(BJ)": 48.2, "r²SCAN-D4": 40.6, "LC-ωPBE-D3(BJ)": 49.5, "ωB97M-V in C-PCM": 55.7}, "energy_without_thermal_terms_by_ωB97M-V_kJ_per_mol": -19.5, "centre": "Si3", "centre's_charge": 1.8, "centre's_neighbours": [{"atoms": "Si3–O6", "group": "O(Si), which leaves", "length_ang": 1.796, "bond_order": 0.48, "charge": -0.99, "hydrogen_bonds_accepted": 1}, {"atoms": "Si3–C2", "group": "CH(C)", "length_ang": 1.88, "bond_order": 0.73, "charge": -0.6, "angle_from_the_leaving_atom": 95}, {"atoms": "Si3–O4", "group": "OH", "length_ang": 1.698, "bond_order": 0.67, "charge": -0.87, "hydrogen_bonds_accepted": 1, "angle_from_the_leaving_atom": 89}, {"atoms": "Si3–O5", "group": "OH", "length_ang": 1.685, "bond_order": 0.7, "charge": -0.9, "hydrogen_bonds_accepted": 0, "angle_from_the_leaving_atom": 88}, {"atoms": "Si3–F8", "group": "F", "length_ang": 1.764, "bond_order": 0.46, "charge": -0.67, "hydrogen_bonds_accepted": 0, "angle_from_the_leaving_atom": 175}]}, {"point": "saddle 2", "what": "Between the two ends of its descents, H21 moves from O9 to O6.", "unstable_mode_per_cm": "532i", "that_mode_mostly_changes": ["O9–H21", "O6–H21"], "free_energy_at_25_C_kJ_per_mol": {"ωB97M-V": 44.2, "PBE0-D3(BJ)": 45.2, "r²SCAN-D4": 37.6, "LC-ωPBE-D3(BJ)": 45.7, "ωB97M-V in C-PCM": 48.4}, "energy_without_thermal_terms_by_ωB97M-V_kJ_per_mol": -17.5, "note": "By ωB97M-V, with the thermal terms, it lies under a neighbouring minimum, and so is no barrier from that side.", "centre": "Si3", "centre's_charge": 1.81, "centre's_neighbours": [{"atoms": "Si3–O6", "group": "OH(Si), which leaves", "length_ang": 1.862, "bond_order": 0.41, "charge": -0.91, "hydrogen_bonds_accepted": 0}, {"atoms": "Si3–C2", "group": "CH(C)", "length_ang": 1.874, "bond_order": 0.74, "charge": -0.6, "angle_from_the_leaving_atom": 93}, {"atoms": "Si3–O4", "group": "OH", "length_ang": 1.688, "bond_order": 0.68, "charge": -0.87, "hydrogen_bonds_accepted": 1, "angle_from_the_leaving_atom": 87}, {"atoms": "Si3–O5", "group": "OH", "length_ang": 1.677, "bond_order": 0.7, "charge": -0.9, "hydrogen_bonds_accepted": 0, "angle_from_the_leaving_atom": 85}, {"atoms": "Si3–F8", "group": "F", "length_ang": 1.734, "bond_order": 0.48, "charge": -0.66, "hydrogen_bonds_accepted": 0, "angle_from_the_leaving_atom": 175}], "other_changing_bonds": [{"atoms": "O6–H21", "length_ang": 1.187, "bond_order": 0.43}, {"atoms": "O9–H21", "length_ang": 1.231, "bond_order": 0.4}]}, {"point": "intermediate 2", "what": "an adduct", "molecules": "Si₂C₂H₉O₃F + 3 H₂O", "free_energy_at_25_C_kJ_per_mol": {"ωB97M-V": 42.3, "PBE0-D3(BJ)": 47.2, "r²SCAN-D4": 41.9, "LC-ωPBE-D3(BJ)": 45.5, "ωB97M-V in C-PCM": 41.9}, "energy_without_thermal_terms_by_ωB97M-V_kJ_per_mol": -23.8, "centre": "Si3", "centre's_charge": 1.82, "centre's_neighbours": [{"atoms": "Si3–O6", "group": "OH(Si), which leaves", "length_ang": 1.938, "bond_order": 0.35, "charge": -0.85, "hydrogen_bonds_accepted": 0}, {"atoms": "Si3–C2", "group": "CH(C)", "length_ang": 1.863, "bond_order": 0.76, "charge": -0.61, "angle_from_the_leaving_atom": 92}, {"atoms": "Si3–O4", "group": "OH", "length_ang": 1.68, "bond_order": 0.69, "charge": -0.88, "hydrogen_bonds_accepted": 1, "angle_from_the_leaving_atom": 85}, {"atoms": "Si3–O5", "group": "OH", "length_ang": 1.67, "bond_order": 0.71, "charge": -0.89, "hydrogen_bonds_accepted": 0, "angle_from_the_leaving_atom": 83}, {"atoms": "Si3–F8", "group": "F", "length_ang": 1.709, "bond_order": 0.51, "charge": -0.65, "hydrogen_bonds_accepted": 0, "angle_from_the_leaving_atom": 174}]}, {"point": "saddle 3", "what": "Between the two ends of its descents, Si3–O6 breaks.", "unstable_mode_per_cm": "56i", "that_mode_mostly_changes": ["Si3–O6"], "free_energy_at_25_C_kJ_per_mol": {"ωB97M-V": 38.0, "PBE0-D3(BJ)": 44.0, "r²SCAN-D4": 38.7, "LC-ωPBE-D3(BJ)": 44.1, "ωB97M-V in C-PCM": 39.5}, "energy_without_thermal_terms_by_ωB97M-V_kJ_per_mol": -25.0, "note": "By ωB97M-V, with the thermal terms, it lies under a neighbouring minimum, and so is no barrier from that side.", "centre": "Si3", "centre's_charge": 1.83, "centre's_neighbours": [{"atoms": "Si3–O6", "group": "OH(Si), which leaves", "length_ang": 2.179, "bond_order": 0.23, "charge": -0.87, "hydrogen_bonds_accepted": 0}, {"atoms": "Si3–C2", "group": "CH(C)", "length_ang": 1.856, "bond_order": 0.77, "charge": -0.61, "angle_from_the_leaving_atom": 86}, {"atoms": "Si3–O4", "group": "OH", "length_ang": 1.667, "bond_order": 0.71, "charge": -0.88, "hydrogen_bonds_accepted": 1, "angle_from_the_leaving_atom": 83}, {"atoms": "Si3–O5", "group": "OH", "length_ang": 1.656, "bond_order": 0.73, "charge": -0.89, "hydrogen_bonds_accepted": 0, "angle_from_the_leaving_atom": 80}, {"atoms": "Si3–F8", "group": "F", "length_ang": 1.664, "bond_order": 0.55, "charge": -0.62, "hydrogen_bonds_accepted": 0, "angle_from_the_leaving_atom": 175}]}, {"point": "the products' complex", "molecules": "SiC₂H₅O₂F + SiH₄O + 3 H₂O", "free_energy_at_25_C_kJ_per_mol": {"ωB97M-V": 10.5, "PBE0-D3(BJ)": 8.6, "r²SCAN-D4": 6.6, "LC-ωPBE-D3(BJ)": 15.4, "ωB97M-V in C-PCM": 9.8}, "energy_without_thermal_terms_by_ωB97M-V_kJ_per_mol": -50.7, "centre": "Si3", "centre's_charge": 1.87, "centre's_neighbours": [{"atoms": "Si3–O6", "group": "OH(Si), which leaves", "length_ang": 3.558, "bond_order": 0, "charge": -0.9, "hydrogen_bonds_accepted": 1}, {"atoms": "Si3–C2", "group": "CH(C)", "length_ang": 1.836, "bond_order": 0.79, "charge": -0.63}, {"atoms": "Si3–O4", "group": "OH", "length_ang": 1.638, "bond_order": 0.75, "charge": -0.91, "hydrogen_bonds_accepted": 1}, {"atoms": "Si3–O5", "group": "OH", "length_ang": 1.626, "bond_order": 0.81, "charge": -0.93, "hydrogen_bonds_accepted": 0}, {"atoms": "Si3–F8", "group": "F", "length_ang": 1.624, "bond_order": 0.61, "charge": -0.59, "hydrogen_bonds_accepted": 0}]}], "barrier": {"at_25_C_kJ_per_mol": {"ωB97M-V": 53.4, "PBE0-D3(BJ)": 53.3, "r²SCAN-D4": 43.2, "LC-ωPBE-D3(BJ)": 54.4, "ωB97M-V in C-PCM": 67.5}, "range_over_the_methods_kJ_per_mol": 24.3, "that_range_as_percent_of_ωB97M-V's_barrier": 46, "by_ωB97M-V_it_runs": "from the separate reactants to saddle 1", "its_parts_by_ωB97M-V_kJ_per_mol": {"energy_in_a_vacuum": 26.7, "the_continuum": -33.2, "zero_point_energy": 5.4, "thermal_enthalpy": -3.0, "minus_T_times_entropy": 57.5}, "the_same_rise_by_the_structures'_B3LYP-D4_kJ_per_mol": 65.9}, "rates": [{"celsius": 25, "barrier_by_ωB97M-V_kJ_per_mol": 53.4, "log10_of_the_rate_per_second_with_1_mol_per_L_of_etchant": {"ωB97M-V": 3.4, "PBE0-D3(BJ)": 3.5, "r²SCAN-D4": 5.2, "LC-ωPBE-D3(BJ)": 3.3, "ωB97M-V in C-PCM": 1.0}, "log10_of_the_dilute_rate_constant_from_the_separate_reactants_by_ωB97M-V_L_per_mol_s": 3.4}, {"celsius": 80, "barrier_by_ωB97M-V_kJ_per_mol": 64.4, "log10_of_the_rate_per_second_with_1_mol_per_L_of_etchant": {"ωB97M-V": 3.3, "PBE0-D3(BJ)": 3.4, "r²SCAN-D4": 4.9, "LC-ωPBE-D3(BJ)": 3.2, "ωB97M-V in C-PCM": 1.3}}], "net_reaction": {"about": "That bond's reaction with the neutral reagent, between separate molecules in the continuum with no explicit water, each at 1 mol/L but for water, which is pure. Against eight measured equilibria, ωB97M-V's net reactions are 28 kJ/mol (109%) too favourable for the four in which HF replaces a borate's OH, and 6 (47%) off on average for the rest. Against the NBS tables (Wagman et al., J. Phys. Chem. Ref. Data 11, Suppl. 2, 1982), ωB97M-V in SMD hydrates a lone HF 14 kJ/mol (43%) too weakly, and a water 4 kJ/mol (16%) too strongly, which by itself makes the side with HF too high.", "smiles": "C=C[Si](O)(O)O[SiH3] + F >> C=C[Si](O)(O)F + O[SiH3]", "free_energy_at_25_C_kJ_per_mol": {"ωB97M-V": -32.1, "PBE0-D3(BJ)": -29.7, "r²SCAN-D4": -34.4, "LC-ωPBE-D3(BJ)": -28.5, "CCSD(T)": -30.1, "ωB97M-V in C-PCM": -28.8}, "energy_without_thermal_terms_by_ωB97M-V_kJ_per_mol": -26.3}, "other_saddles_or_held_points": {"about": "These are the structures' own B3LYP-D4 energies, with no thermal terms, above the reactants' complex. None is on the paths above.", "list": [{"between": ["intermediate 1", "an adduct"], "is_a_saddle": true, "energy_kJ_per_mol": 45.7, "changing_bonds_ang": ["O–H 1.20", "O–H 1.21"]}, {"between": ["the reactants' complex", "an adduct"], "is_a_saddle": true, "energy_kJ_per_mol": 74.3, "changing_bonds_ang": ["Si–F 1.92", "O–H 1.56", "F–H 1.48", "O–H 1.02", "O–H 1.26", "O–H 1.16"]}]}, "starts_in_the_search": 9340, "series": ["Si(OH)₂R–OSiH₃, in which what changes is the group R on the centre", "Si(CH=CH₂)(OH)₂–OSiH₃ with each etchant"], "structures_ang": {"the separate cluster": ["C -1.118 0.999 1.695", "C -0.711 -0.279 1.630", "Si 0.383 -0.947 0.309", "O 1.824 -1.505 0.879", "O -0.372 -2.251 -0.342", "O 0.685 0.202 -0.809", "Si 0.195 1.122 -2.082", "H -1.760 1.365 2.504", "H -0.826 1.739 0.941", "H -1.037 -0.968 2.422", "H 2.472 -0.868 1.216", "H 0.104 -2.807 -0.979", "H 0.325 2.551 -1.716", "H 1.055 0.826 -3.252", "H -1.219 0.820 -2.415"], "the reactants' complex": ["C -1.167 3.771 -0.393", "C -0.038 3.044 -0.413", "Si 0.011 1.206 -0.293", "O 0.806 0.678 1.053", "O 0.753 0.622 -1.635", "O -1.516 0.650 -0.147", "Si -2.740 -0.359 -0.565", "F 1.918 -1.809 -1.301", "O 0.320 -3.064 -0.107", "O 3.255 -0.322 0.595", "O -0.310 -1.648 2.005", "H -2.152 3.299 -0.309", "H -1.156 4.864 -0.461", "H 0.920 3.575 -0.499", "H 1.752 0.378 0.953", "H 1.165 -0.271 -1.598", "H -3.600 0.300 -1.578", "H -3.541 -0.659 0.644", "H -2.200 -1.621 -1.129", "H 1.162 -2.403 -0.751", "H -0.489 -3.149 -0.638", "H 0.060 -2.547 0.723", "H 2.944 -0.972 -0.070", "H 3.607 -0.853 1.325", "H 0.083 -0.769 1.783", "H 0.151 -1.944 2.805"], "saddle 1": ["C 0.587 0.956 2.063", "C -0.575 0.665 1.457", "Si -0.944 -0.931 0.551", "O -0.350 -1.165 -1.021", "O -2.188 -1.908 1.100", "O 0.284 -1.888 1.252", "Si 1.470 -2.894 0.776", "F -2.356 0.068 -0.352", "O -1.746 2.239 -1.458", "O 1.804 0.370 -1.682", "O 0.616 2.621 -1.108", "H 0.759 1.920 2.557", "H 1.419 0.244 2.086", "H -1.354 1.438 1.474", "H -0.946 -0.829 -1.707", "H -3.060 -1.590 0.826", "H 2.535 -2.178 0.022", "H 0.967 -4.001 -0.082", "H 2.090 -3.494 1.986", "H -2.019 1.359 -1.026", "H -1.926 2.160 -2.411", "H -0.584 2.415 -1.294", "H 1.098 -0.277 -1.431", "H 2.558 0.160 -1.109", "H 0.736 2.773 -0.155", "H 1.124 1.765 -1.313"], "intermediate 1": ["C -0.960 -2.132 0.958", "C -0.247 -1.214 1.633", "Si 1.180 -0.186 0.969", "O 0.992 1.494 0.817", "O 2.651 -0.914 0.585", "O 0.703 -0.368 -0.752", "Si 1.503 -1.116 -1.985", "F 1.758 0.070 2.616", "O -1.431 0.806 -1.412", "O -3.109 0.279 0.492", "O -0.374 3.068 -0.869", "H -1.730 -2.742 1.445", "H -0.802 -2.318 -0.109", "H -0.471 -1.106 2.703", "H 1.195 1.958 1.643", "H 3.250 -1.002 1.339", "H 2.781 -0.446 -2.331", "H 0.605 -1.029 -3.167", "H 1.759 -2.550 -1.706", "H 0.232 2.575 -0.252", "H -0.579 0.264 -1.141", "H -2.129 0.634 -0.690", "H -3.314 1.053 1.041", "H -1.121 1.778 -1.302", "H 0.192 3.423 -1.572", "H -2.531 -0.279 1.046"], "saddle 2": ["C -0.195 -2.359 0.834", "C 0.179 -1.319 1.598", "Si 1.142 0.198 1.067", "O 0.352 1.687 0.989", "O 2.737 0.059 0.567", "O 0.717 -0.024 -0.732", "Si 1.769 -0.358 -1.988", "F 1.633 0.520 2.698", "O -1.578 0.363 -1.383", "O -1.283 2.937 -0.784", "O -3.011 -0.639 0.634", "H -0.699 -3.236 1.258", "H -0.013 -2.386 -0.245", "H -0.041 -1.392 2.671", "H 0.362 2.159 1.835", "H 3.390 0.118 1.279", "H 0.895 -0.510 -3.178", "H 2.495 -1.626 -1.763", "H 2.714 0.753 -2.232", "H -3.667 -1.318 0.409", "H -0.420 0.132 -1.036", "H -2.182 -0.014 -0.681", "H -0.777 3.441 -1.440", "H -1.629 1.356 -1.287", "H -2.281 -1.127 1.058", "H -0.611 2.585 -0.147"], "intermediate 2": ["C -1.094 -2.585 1.340", "C -0.505 -1.612 2.052", "Si 0.852 -0.462 1.498", "O 0.490 1.173 1.356", "O 2.287 -1.041 0.870", "O 0.280 -0.588 -0.349", "Si 1.228 -0.923 -1.702", "F 1.492 -0.273 3.071", "O -2.127 0.017 -0.848", "O -1.684 2.329 -2.128", "O 0.650 2.813 -0.822", "H -1.849 -3.247 1.780", "H -0.845 -2.770 0.290", "H -0.806 -1.508 3.104", "H 0.677 1.683 2.158", "H 3.014 -1.119 1.505", "H 2.336 0.045 -1.816", "H 0.300 -0.757 -2.846", "H 1.721 -2.313 -1.659", "H 0.638 2.189 -0.055", "H -0.714 -0.343 -0.524", "H -2.617 0.167 -0.024", "H -2.278 3.070 -1.937", "H -2.073 0.904 -1.301", "H 1.449 2.589 -1.324", "H -0.824 2.562 -1.691"], "saddle 3": ["C -1.330 -1.534 -1.870", "C -0.432 -1.314 -0.896", "Si -0.893 -0.863 0.843", "O -1.138 0.740 1.233", "O -0.469 -1.893 2.069", "O 1.208 -0.336 1.083", "Si 2.329 -1.143 2.024", "F -2.520 -1.211 0.795", "O -0.012 1.827 -2.404", "O 2.013 1.392 -0.657", "O -2.226 2.238 -0.834", "H -1.021 -1.793 -2.890", "H -2.408 -1.462 -1.694", "H 0.630 -1.401 -1.152", "H -0.339 1.232 1.473", "H -1.178 -2.465 2.399", "H 1.995 -0.999 3.457", "H 2.400 -2.572 1.648", "H 3.639 -0.499 1.755", "H 1.271 1.580 -1.295", "H -0.178 0.955 -2.795", "H -0.826 2.014 -1.872", "H 1.545 0.346 0.406", "H 2.220 2.245 -0.245", "H -2.364 3.154 -0.552", "H -1.916 1.762 -0.029"], "the products' complex": ["C 3.300 0.136 -0.945", "C 2.428 -0.734 -1.482", "Si 0.651 -0.346 -1.731", "O 0.165 1.033 -0.993", "O -0.247 -1.638 -1.324", "O 0.232 0.703 1.642", "Si 1.584 0.424 2.563", "F 0.385 -0.021 -3.300", "O -2.777 -1.030 -0.621", "O -2.566 1.553 -1.415", "O -1.885 -0.839 1.962", "H 4.355 -0.118 -0.794", "H 2.995 1.141 -0.631", "H 2.792 -1.727 -1.776", "H -0.582 0.132 1.794", "H -1.210 -1.505 -1.115", "H 2.587 1.431 2.151", "H 1.269 0.581 4.006", "H 2.117 -0.942 2.335", "H 0.201 1.010 0.004", "H -2.869 -0.092 -0.933", "H -3.560 -1.509 -0.932", "H -1.593 1.533 -1.273", "H -2.901 2.209 -0.784", "H -2.570 -0.443 2.522", "H -2.302 -0.941 1.071"]}, "run_times": ["search by a learned potential (OrbMol-v2) plus a model of solvation (26 atoms): 982 s on 32 vCPUs (Intel Xeon).", "convergence of saddles, with the descents to their ends, by B3LYP-D4 in C-PCM water, in PySCF, 5 runs (26 atoms): 513 to 611 s each on 8 vCPUs (AMD EPYC).", "relaxation of the lowest candidates by B3LYP-D4 in C-PCM water, in PySCF, 4 runs (26 atoms): 364 to 474 s each on 8 vCPUs (AMD EPYC).", "vibrations by B3LYP-D4 in C-PCM water, in PySCF, 8 runs (15 to 26 atoms): 150 to 923 s each on 16 vCPUs (AMD EPYC, Intel Xeon).", "def2-TZVPD single points in PySCF, in four functionals in SMD water, and in ωB97M-V also in C-PCM and a vacuum, 13 runs (2 to 26 atoms): 11 to 1,049 s each on 4 vCPUs (AMD EPYC, Intel Xeon).", "search by a learned potential (OrbMol-v2) plus a model of solvation, 3 runs (11 to 15 atoms): 30 to 238 s each on 16 vCPUs (AMD EPYC).", "relaxation of the lowest candidates by B3LYP-D4 in C-PCM water, in PySCF, 5 runs (2 to 15 atoms): 12 to 187 s each on 4 vCPUs (AMD EPYC).", "vibrations by B3LYP-D4 in C-PCM water, in PySCF, 4 runs (2 to 11 atoms): 7 to 165 s each on 4 vCPUs (AMD EPYC).", "search by a learned potential (OrbMol-v2) plus a model of solvation, 2 runs (2 to 6 atoms): 11 to 18 s each on 4 vCPUs (AMD EPYC)."]}